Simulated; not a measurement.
{"formula": "K2BaMo2O8", "space_group": "R-3m", "property": "lattice thermal conductivity", "of": {"temperature_K": 300}, "method": {"name": "harmonic phonons by finite displacements in r²SCAN", "program": "Our DFT code for the forces and phonopy 4.13 for the interpolation, with our own scripts for the force constants and sums", "known_error": "In our tests of r²SCAN, 11 of 136 crystals with a measured structure had an imaginary mode, and in 7 crystals whose lowest mode was at 20i to 73i cm⁻¹, VASP's lay within 9 cm⁻¹ of it."}, "notes": ["Wavevectors q are in the reciprocal axes of the conventional cell.", "The remaining notes are on the crystal's structure and ground state.", "In a wide-gap oxide of Ti, V, Nb, Ta, Mo or W, the gap in r²SCAN is typically 0 to 15% below the measured edge of absorption, by our tests."], "caution": "Some of these results are doubtful; see the notes after them.", "values": {"conductivity_W_per_m_K": null}, "structure": {"cell": {"a": 5.999, "c": 21.411}, "sites": [["K", "6c", 0, 0, 0.1963], ["Ba", "3a", 0, 0, 0], ["Mo", "6c", 0, 0, 0.4041], ["O", "6c", 0, 0, 0.3217], ["O", "18h", 0.1613, 0.8387, 0.5694]], "relaxed_in": "r²SCAN", "starting_structure": "a calculated one from the Materials Cloud three-dimensional crystals database, as copied in the data set Massive Atomic Diversity"}, "ground_state": {"method": "r²SCAN", "program": "our DFT code", "energy_above_hull_meV_per_atom": 0, "magnetic_order": "none"}, "notes_on_the_results": {"notes": ["No conductivity was calculated, since the Boltzmann equation needs every phonon to be real.", "There are imaginary modes at 4 of the 4 wavevectors that were calculated. The lowest calculated mode is 39i cm⁻¹ at q = (0, 0, 3/2). It has 50% of its kinetic energy on Ba and 48% on O, and moves the atoms mostly perpendicular to c. O moves furthest. So the crystal would distort at 0 K, unless zero-point motion prevents it. Heat can make such a structure stable, which harmonic phonons can't show."]}, "run_times": {"this_property": ["Our DFT code, r²SCAN single point, 13 runs (13 atoms, 4×4×4 k-mesh): 10 to 28 s each on 4 vCPUs (AMD EPYC), summing to 4.7 min.", "Our DFT code, r²SCAN single point, 32 runs (26 atoms, 32 k-points): 14 to 19 s each on 16 vCPUs (AMD EPYC), summing to 8.3 min.", "Our DFT code, r²SCAN DFPT permittivity and Born charges with their ground state (13 atoms, 50 k-points, further k-points of its own for the field's response): 9 s on 16 vCPUs (AMD EPYC).", "phonopy, phonon spectrum and thermal properties from given force constants (13 atoms): 4 s on 4 vCPUs (AMD EPYC).", "phonopy, phonon density of states from given force constants (13 atoms): 3 s on 4 vCPUs (AMD EPYC).", "Together these used 2.6 vCPU-hours."]}}